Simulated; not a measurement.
{"formula": "PaCl4F", "space_group": "I4/m", "property": "lattice thermal conductivity", "of": {"temperature_K": 300}, "method": {"name": "the phonons' Boltzmann equation by relaxation times, with three-phonon and isotope scattering, and wave-like tunnelling between branches, on forces from r²SCAN+rVV10", "program": "The DFT code and phono3py 4.13, with our own scripts for the force constants", "known_error": "In our tests near 300 K, some in PBEsol, crystals that were too anharmonic for this method or had imaginary modes came out at 0.3 to 4 times the measured value."}, "notes": ["The crystal is taken as perfectly ordered, and any mixing of its elements on one kind of site, as in a solid solution, would usually lower the conductivity, and greatly if their masses differ widely.", "Pa is taken as one isotope, and the defects that radioactive decay leaves in a real crystal, which lower its conductivity, are left out.", "Wavevectors q are in the reciprocal axes of the conventional cell.", "The vibrations are calculated without spin–orbit coupling, which can shift them with such heavy atoms.", "The remaining notes are on the crystal's structure and ground state.", "Few compounds of Pa have been made, so a missing competing phase is likelier than usual.", "Where empty 5f levels set the gap, that in r²SCAN+rVV10 can be far narrower than a hybrid functional's, and we haven't tested it against measurement.", "With spin–orbit coupling a gap in r²SCAN+rVV10 is usually too narrow, so it needn't be nearer the real one than the gap without."], "caution": "Some of these results are doubtful; see the notes after them.", "values": {"conductivity_W_per_m_K": null}, "structure": {"cell": {"a": 8.584, "c": 4.516}, "sites": [["Pa", "2a", 0, 0, 0], ["Cl", "8h", 0.0797, 0.2799, 0], ["F", "2b", 0, 0, 0.5]], "relaxed_in": "r²SCAN+rVV10", "starting_structure": "a calculated one from the Alexandria database"}, "ground_state": {"method": "r²SCAN+rVV10", "program": "dft", "energy_above_hull_meV_per_atom": 23, "magnetic_order": "none"}, "notes_on_the_results": {"notes": ["The conductivity isn't settled, since the fitted force constants give imaginary phonons, among them one of 16i cm⁻¹ at q = (1/2, 1/2, 1/3) (in the Brillouin zone of I4/m), with 57% of its kinetic energy on Cl and 34% on Pa, so the crystal may be unstable at 0 K in this method, though the error from the fit or the k-points can be as large in a soft mode.", "With the imaginary modes simply left out, phono3py gives 0.67 W/(m K) at 300 K, as a mean over directions, with principal values from 0.37 to 1.3. That is by relaxation times and tunnelling, and without four-phonon scattering. It may be far off, and counts as no value. In our test in DFT, five real crystals with modes of up to 110i cm⁻¹ came out at 0.3 to 1.9 times their measured conductivities.", "Its harmonic spectrum, by frozen waves, leaves it unsettled whether any mode is imaginary. The lowest came out at 7i cm⁻¹ at q = (1/2, 1/2, 1/3)."]}, "run_times": {"this_property": ["Drawing of randomly displaced supercells: 1 s on 4 vCPUs (AMD EPYC).", "r²SCAN+rVV10 single point, 148 runs: from 8 s (18 atoms, 4 k-points) to 23 s (30 atoms, 6 k-points) on 4 vCPUs (Intel Xeon), summing to 34 min.", "r²SCAN+rVV10 single point, 12 runs (30 atoms, 2×2×2 k-mesh): 9 to 12 s each on 16 vCPUs (Intel Xeon), summing to 2.1 min.", "r²SCAN DFPT permittivity and Born charges with their ground state (6 atoms, 96 k-points, 384-point k-mesh for the field's response in a reduced basis, 640-point k-mesh for the sum of the electric susceptibility): 73 s on 16 vCPUs (Intel Xeon).", "phono3py, harmonic phonons, after a fit of force constants to given forces (6 atoms, 2,430 q-points): 20 s on 16 vCPUs (Intel Xeon).", "phono3py, phonon Boltzmann transport by relaxation times with three-phonon scattering, after a fit of force constants to given forces (6 atoms, 2,430 q-points): 4.0 min on 16 vCPUs (Intel Xeon).", "Together these used 4.3 vCPU-hours."]}}